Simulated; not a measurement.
{"formula": "Ca2PdGe2", "space_group": "C2/m", "property": "electric field gradients and quadrupole couplings", "method": {"name": "r²SCAN", "program": "our DFT code", "known_error": "In our tests on 74 crystals, 83 quadrupole couplings of various elements lay typically 10% from the measured ones, and within 25% four times in five, though small ones can be far off."}, "notes": ["The gradients are for atoms at rest. Vzz is the tensor's principal value of largest size. A coupling is the size of eQVzz/h, for the isotope's tabulated quadrupole moment Q (Stone, IAEA, INDC(NDS)-0833, 2021). A site's number counts its element's sites in the structure's order.", "The gradient at Pd is what is left of large parts that cancel. In our repeats of gradients over 0.3 × 10²¹ V/m² that passed our other checks, our DFT code's and VASP's sizes differed by over a quarter at 3 of 36 sites of Pd and 12 of 55 of Pt."], "caution": "Some of these results are doubtful; see the notes after them.", "structure": {"cell": {"a": 10.666, "b": 4.404, "c": 10.535, "beta": 118.25}, "sites": [["Ca", "4i", 0.0084, 0, 0.3267], ["Ca", "4i", 0.1886, 0, 0.1107], ["Pd", "4i", 0.2722, 0, 0.6453], ["Ge", "4i", 0.3604, 0, 0.4427], ["Ge", "4i", 0.4851, 0, 0.113]], "relaxed_in": "r²SCAN", "starting_structure": "a calculated one from the Open Quantum Materials Database"}, "values": {"sites": {"Ca1": {"Vzz_1e21_V_per_m2": 0.66, "asymmetry": 0.21, "Vzz_axis": "at 71° to its shortest bond (to Ge)", "isotope": "43Ca", "quadrupole_coupling_size_MHz": 0.65, "highest_NQR_line_MHz": 0.139}, "Ca2": {"Vzz_1e21_V_per_m2": -0.82, "asymmetry": 0.56, "Vzz_axis": "towards a neighbouring Ge", "isotope": "43Ca", "quadrupole_coupling_size_MHz": 0.81, "highest_NQR_line_MHz": 0.168}, "Pd": {"Vzz_1e21_V_per_m2": 6.27, "asymmetry": 0.35, "isotope": "105Pd", "quadrupole_coupling_size_MHz": 100, "highest_NQR_line_MHz": 29.3}, "Ge1": {"Vzz_1e21_V_per_m2": -7.68, "asymmetry": 0.94, "isotope": "73Ge", "quadrupole_coupling_size_MHz": 36.4, "highest_NQR_line_MHz": 5.6}, "Ge2": {"Vzz_1e21_V_per_m2": 5.82, "asymmetry": 0.34, "isotope": "73Ge", "quadrupole_coupling_size_MHz": 27.6, "highest_NQR_line_MHz": 4.55}}}, "ground_state": {"method": "r²SCAN", "program": "our DFT code", "energy_above_hull_meV_per_atom": 4, "magnetic_order": "none"}, "notes_on_the_results": {"notes": ["At Pd, Ge1 and Ge2, a coarser mesh of k-points may change the gradient by up to a quarter, or by 0.04 × 10²¹ V/m² where it is small.", "Where the asymmetry is near 1, Vzz's sign and axis say little."]}, "run_times": {"this_property": ["Our DFT code, r²SCAN single point with electric field gradients, 2 runs (10 atoms): 23 s (960 k-points) and 39 s (2,304 k-points) on 16 vCPUs (AMD EPYC)."]}}